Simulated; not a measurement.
{"formula": "C15H13FO2", "space_group": "P-1", "property": "effective masses", "method": {"name": "r²SCAN+rVV10 without spin–orbit coupling or phonons, as the bare bands' conductivity masses, averaged over each edge's carriers at 300 K", "program": "The DFT code and BoltzTraP2 26.3.1"}, "notes": ["A carrier's mass is the harmonic mean over directions.", "The distance to the next band is the least at one k-point, among the states within 0.1 eV of the edge.", "A density-of-states mass gives the effective density of states at 300 K, and can lie under the conductivity mass where a band isn't parabolic.", "Values are capped at 50 mₑ. A heavier mass is only rough, and the interpolation's noise can make it far too light.", "Coordinates of k are in the reciprocal axes of the conventional cell.", "The remaining notes are on the crystal's structure and ground state.", "In a crystal of molecules, the gap in r²SCAN+rVV10 was typically 35 to 45% narrower than by G₀W₀ in our tests."], "caution": "Some of these results are doubtful; see the notes after them.", "values": {"electron_mass_mₑ": 18, "electron_masses_by_direction_mₑ": {"at 2° from a": 8.9, "at 21° from b": 22, "at 21° from the normal to the ab plane": "over 50"}, "electron_density_of_states_mass_mₑ": 10, "effective_density_of_conduction_states_at_300_K_per_cm3": 8.3e+20, "conduction_bottom_at": "zone-boundary point k = (−0.5, 0.5, 0.5)", "distance_to_the_next_conduction_band_eV": 0.1, "hole_mass_mₑ": 5.4, "hole_masses_by_direction_mₑ": {"at 15° from [111]": 3.3, "at 22° from [1−11]": 4.6, "at 6° from a": 31}, "hole_density_of_states_mass_mₑ": 7.4, "effective_density_of_valence_states_at_300_K_per_cm3": 5.1e+20, "valence_top_at": "near k = (0.18, −0.06, 0.22)", "distance_to_the_next_valence_band_eV": 0.07}, "structure": {"cell": {"a": 5.566, "b": 9.446, "c": 10.866, "alpha": 91.41, "beta": 105.07, "gamma": 93.07}, "sites": [["C", "2i", 0.0166, 0.3196, 0.3157], ["C", "2i", 0.059, 0.4526, 0.2707], ["C", "2i", 0.0796, 0.4349, 0.7093], ["C", "2i", 0.164, 0.7006, 0.6168], ["C", "2i", 0.2022, 0.9749, 0.6434], ["C", "2i", 0.2249, 0.8393, 0.5682], ["C", "2i", 0.2289, 0.1132, 0.9266], ["C", "2i", 0.2604, 0.4546, 0.6426], ["C", "2i", 0.2486, 0.2269, 0.013], ["C", "2i", 0.3006, 0.5864, 0.5958], ["C", "2i", 0.3764, 0.6845, 0.0373], ["C", "2i", 0.3917, 0.9707, 0.774], ["C", "2i", 0.4075, 0.0999, 0.8587], ["C", "2i", 0.3979, 0.7968, 0.1253], ["C", "2i", 0.4489, 0.327, 0.033], ["H", "2i", 0.0468, 0.331, 0.7441], ["H", "2i", 0.0157, 0.9757, 0.6591], ["H", "2i", 0.1292, 0.2333, 0.3017], ["H", "2i", 0.0764, 0.0328, 0.9135], ["H", "2i", 0.1116, 0.2348, 0.0674], ["H", "2i", 0.2036, 0.4692, 0.2213], ["H", "2i", 0.2206, 0.6062, 0.022], ["H", "2i", 0.2614, 0.8067, 0.1796], ["H", "2i", 0.3662, 0.3658, 0.627], ["H", "2i", 0.3502, 0.8763, 0.8228], ["H", "2i", 0.3971, 0.0931, 0.5561], ["H", "2i", 0.4399, 0.6044, 0.5435], ["H", "2i", 0.4726, 0.4127, 0.104], ["O", "2i", 0.2398, 0.0971, 0.5797], ["O", "2i", 0.3165, 0.8466, 0.4778], ["F", "2i", 0.3742, 0.0463, 0.2503]], "relaxed_in": "r²SCAN+rVV10", "starting_structure": "a measured one from the Crystallography Open Database"}, "ground_state": {"method": "r²SCAN+rVV10", "program": "dft", "energy_above_hull_meV_per_atom": 204, "magnetic_order": "none"}, "notes_on_the_results": {"notes": ["Electrons, whose edge lies at the zone-boundary point k = (−0.5, 0.5, 0.5): 8.89 mₑ at 2° from a, 22.2 at 21° from b and 90 at 21° from the normal to the ab plane, with a harmonic mean of 17.8. Their density-of-states mass, with all bands and valleys, is 10.3 mₑ. At the edge's own wavevector, the next band lies 0.13 eV higher. Among the states within 0.1 eV of the edge, that vertical distance falls to about 0.10 eV.", "HSE06 puts the valence top at zone-boundary point k = (0, 0, 0.5), so the holes' masses may differ from these.", "The remaining notes are on the crystal's structure and ground state.", "Its volume ends 8% smaller than in the measured structure from which it began. The calculation leaves out thermal and zero-point expansion."], "on_the_method": {"known_error": "We have no test on crystals of molecules or on bands as narrow as its electrons' and holes', whose masses depend strongly on the functional, and whose real carriers often hop as small polarons."}}, "run_times": {"this_property": ["r²SCAN+rVV10 single point with band energies, 6 runs (62 atoms, 20 k-points): from 11 s (bands at 2 k-points) to 73 s (bands at 320 k-points) on 16 vCPUs, summing to 4.0 min.", "BoltzTraP2, band interpolation and Boltzmann transport (62 atoms, 6 bands, 394 irreducible k-points): 5 s on 4 vCPUs (AMD EPYC).", "Together these used 64 vCPU-minutes."]}}